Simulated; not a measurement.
{"formula": "C8H9NO2S", "space_group": "P-1", "property": "effective masses", "method": {"name": "r²SCAN+rVV10 without spin–orbit coupling or phonons, as the bare bands' conductivity masses, averaged over each edge's carriers at 300 K", "program": "The DFT code and BoltzTraP2 26.3.1"}, "notes": ["A carrier's mass is the harmonic mean over directions.", "The distance to the next band is the least at one k-point, among the states within 0.1 eV of the edge.", "Coordinates of k are in the reciprocal axes of the conventional cell.", "The remaining notes are on the crystal's structure and ground state.", "In a crystal of molecules, the gap in r²SCAN+rVV10 was typically 35 to 45% narrower than by G₀W₀ in our tests."], "caution": "Some of these results are doubtful; see the notes after them.", "values": {"electron_mass_mₑ": 3.6, "electron_masses_by_direction_mₑ": {"at 9° from b": 1.7, "at 7° from [10−1]": 5.1, "at 20° from [1−11]": 17}, "electron_density_of_states_mass_mₑ": 4.7, "effective_density_of_conduction_states_at_300_K_per_cm3": 2.5e+20, "conduction_bottom_at": "zone-boundary point k = (0.5, 0, 0.5)", "distance_to_the_next_conduction_band_eV": 0.11, "hole_mass_mₑ": 11, "hole_masses_by_direction_mₑ": {"at 17° from [1−11]": 5.6, "at 26° from a": 14, "at 7° from [1−1−1]": 40}, "hole_density_of_states_mass_mₑ": 10, "effective_density_of_valence_states_at_300_K_per_cm3": 8.4e+20, "valence_top_at": "zone-boundary point k = (0.5, 0.5, 0)", "distance_to_the_next_valence_band_eV": 0.16}, "structure": {"cell": {"a": 6.599, "b": 7.992, "c": 8.425, "alpha": 80.2, "beta": 65.99, "gamma": 77.15}, "sites": [["C", "2i", -0.0008, 0.2896, 0.4916], ["C", "2i", 0.0093, 0.824, 0.3629], ["C", "2i", 0.1714, 0.6845, 0.5731], ["C", "2i", 0.188, 0.9136, 0.2813], ["C", "2i", 0.3536, 0.772, 0.486], ["C", "2i", 0.3614, 0.8864, 0.3404], ["C", "2i", 0.3725, 0.5542, 0.8127], ["C", "2i", 0.385, 0.7247, 0.8635], ["H", "2i", 0.0328, 0.1072, 0.1498], ["H", "2i", 0.1239, 0.1553, 0.6859], ["H", "2i", 0.1408, 0.357, 0.4244], ["H", "2i", 0.2345, 0.9716, 0.0211], ["H", "2i", 0.3021, 0.1225, 0.1114], ["H", "2i", 0.3615, 0.4595, 0.9252], ["H", "2i", 0.4898, 0.7536, 0.5308], ["H", "2i", 0.5007, 0.9571, 0.2759], ["H", "2i", 0.4693, 0.4912, 0.2925], ["O", "2i", 0.2259, 0.851, 0.881], ["O", "2i", 0.4398, 0.274, 0.1128], ["N", "2i", 0.1923, 0.0369, 0.1323], ["S", "2i", 0.1353, 0.5446, 0.7643]], "relaxed_in": "r²SCAN+rVV10", "starting_structure": "a measured one from the Crystallography Open Database"}, "ground_state": {"method": "r²SCAN+rVV10", "program": "dft", "energy_above_hull_meV_per_atom": 156, "magnetic_order": "none"}, "notes_on_the_results": {"notes": ["HSE06 puts the conduction bottom at Γ, so the electrons' masses may differ from these."], "on_the_method": {"known_error": "We have no test on crystals of molecules or on bands as narrow as its electrons' and holes', whose masses depend strongly on the functional, and whose real carriers often hop as small polarons."}}, "run_times": {"this_property": ["r²SCAN+rVV10 single point with band energies, 5 runs (42 atoms, 24 k-points): from 9 s (bands at 1 k-point) to 29 s (bands at 320 k-points) on 16 vCPUs (AMD EPYC), summing to 1.7 min.", "BoltzTraP2, band interpolation and Boltzmann transport (42 atoms, 6 bands, 337 irreducible k-points): 3 s on 4 vCPUs (AMD EPYC).", "Together these used 27 vCPU-minutes."]}}